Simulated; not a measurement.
{"series": "Guests on sites of Co at the coherent twin boundary on (1 1 1) in fcc Co", "what_changes": "the guest", "about": "These values are gathered from the members' own records, and the series may have further members that aren't given here. A pair of members is compared in the methods that have both. The methods disagree on it if two put it in opposite orders, each by more than any stated margin, and it's otherwise too close to tell if one is within that margin. Signs are counted likewise. A percentage is null where the mean size is within the margin. Agreement between methods doesn't show that they're right.", "quantities": [{"quantity": "the segregation energy on the site nearest the fault's middle, in eV", "methods_and_checks": [{"for": ["a vacancy of Co"], "about": "Each energy is against a site far from the fault, and is negative where the fault binds the guest. These segregation energies haven't been checked against measurements."}, {"for": ["Li on a site of Co", "Be on a site of Co", "Mg on a site of Co", "Si on a site of Co", "P on a site of Co", "S on a site of Co", "Ca on a site of Co", "Sc on a site of Co", "Ti on a site of Co", "V on a site of Co", "Cr on a site of Co", "Mn on a site of Co", "Fe on a site of Co", "Ni on a site of Co", "Cu on a site of Co", "Zn on a site of Co", "Ga on a site of Co", "Ge on a site of Co", "As on a site of Co", "Se on a site of Co", "Y on a site of Co", "Zr on a site of Co", "Nb on a site of Co", "Mo on a site of Co", "Ru on a site of Co", "Rh on a site of Co", "Pd on a site of Co", "Ag on a site of Co", "Cd on a site of Co", "In on a site of Co", "Sn on a site of Co", "Sb on a site of Co", "Te on a site of Co", "La on a site of Co", "Hf on a site of Co", "Ta on a site of Co", "W on a site of Co", "Re on a site of Co", "Os on a site of Co", "Ir on a site of Co", "Pt on a site of Co", "Au on a site of Co", "Pb on a site of Co", "Bi on a site of Co"], "about": "Each energy is against a site far from the fault, and is negative where the fault binds the guest. No segregation energy has been checked directly. The changes that they imply in an intrinsic fault's energy missed their check against four measured alloys of Cu and Ag, with 5 to 10% of solute: all fell, as measured, but the median error was 75% (8 mJ/m²), and the three of Cu fell too far."}], "members": [{"member": "a vacancy of Co"}, {"member": "Li on a site of Co"}, {"member": "Be on a site of Co"}, {"member": "Mg on a site of Co"}, {"member": "Si on a site of Co"}, {"member": "P on a site of Co"}, {"member": "S on a site of Co"}, {"member": "Ca on a site of Co"}, {"member": "Sc on a site of Co"}, {"member": "Ti on a site of Co"}, {"member": "V on a site of Co"}, {"member": "Cr on a site of Co"}, {"member": "Mn on a site of Co"}, {"member": "Fe on a site of Co"}, {"member": "Ni on a site of Co"}, {"member": "Cu on a site of Co"}, {"member": "Zn on a site of Co"}, {"member": "Ga on a site of Co"}, {"member": "Ge on a site of Co"}, {"member": "As on a site of Co"}, {"member": "Se on a site of Co"}, {"member": "Y on a site of Co"}, {"member": "Zr on a site of Co"}, {"member": "Nb on a site of Co"}, {"member": "Mo on a site of Co"}, {"member": "Ru on a site of Co"}, {"member": "Rh on a site of Co"}, {"member": "Pd on a site of Co"}, {"member": "Ag on a site of Co"}, {"member": "Cd on a site of Co"}, {"member": "In on a site of Co"}, {"member": "Sn on a site of Co"}, {"member": "Sb on a site of Co"}, {"member": "Te on a site of Co"}, {"member": "La on a site of Co"}, {"member": "Hf on a site of Co"}, {"member": "Ta on a site of Co"}, {"member": "W on a site of Co"}, {"member": "Re on a site of Co"}, {"member": "Os on a site of Co"}, {"member": "Ir on a site of Co"}, {"member": "Pt on a site of Co"}, {"member": "Au on a site of Co"}, {"member": "Pb on a site of Co"}, {"member": "Bi on a site of Co"}]}, {"quantity": "the segregation energy on the next site, 2.0 Å from the fault's middle, in eV", "methods_and_checks": [{"for": ["a vacancy of Co"], "about": "Each energy is against a site far from the fault, and is negative where the fault binds the guest. These segregation energies haven't been checked against measurements."}, {"for": ["Li on a site of Co", "Be on a site of Co", "Mg on a site of Co", "Si on a site of Co", "P on a site of Co", "S on a site of Co", "Ca on a site of Co", "Sc on a site of Co", "Ti on a site of Co", "V on a site of Co", "Cr on a site of Co", "Mn on a site of Co", "Fe on a site of Co", "Ni on a site of Co", "Cu on a site of Co", "Zn on a site of Co", "Ga on a site of Co", "Ge on a site of Co", "As on a site of Co", "Se on a site of Co", "Y on a site of Co", "Zr on a site of Co", "Nb on a site of Co", "Mo on a site of Co", "Ru on a site of Co", "Rh on a site of Co", "Pd on a site of Co", "Ag on a site of Co", "Cd on a site of Co", "In on a site of Co", "Sn on a site of Co", "Sb on a site of Co", "Te on a site of Co", "La on a site of Co", "Hf on a site of Co", "Ta on a site of Co", "W on a site of Co", "Re on a site of Co", "Os on a site of Co", "Ir on a site of Co", "Pt on a site of Co", "Au on a site of Co", "Pb on a site of Co", "Bi on a site of Co"], "about": "Each energy is against a site far from the fault, and is negative where the fault binds the guest. No segregation energy has been checked directly. The changes that they imply in an intrinsic fault's energy missed their check against four measured alloys of Cu and Ag, with 5 to 10% of solute: all fell, as measured, but the median error was 75% (8 mJ/m²), and the three of Cu fell too far."}], "members": [{"member": "a vacancy of Co"}, {"member": "Li on a site of Co"}, {"member": "Be on a site of Co"}, {"member": "Mg on a site of Co"}, {"member": "Si on a site of Co"}, {"member": "P on a site of Co"}, {"member": "S on a site of Co"}, {"member": "Ca on a site of Co"}, {"member": "Sc on a site of Co"}, {"member": "Ti on a site of Co"}, {"member": "V on a site of Co"}, {"member": "Cr on a site of Co"}, {"member": "Mn on a site of Co"}, {"member": "Fe on a site of Co"}, {"member": "Ni on a site of Co"}, {"member": "Cu on a site of Co"}, {"member": "Zn on a site of Co"}, {"member": "Ga on a site of Co"}, {"member": "Ge on a site of Co"}, {"member": "As on a site of Co"}, {"member": "Se on a site of Co"}, {"member": "Y on a site of Co"}, {"member": "Zr on a site of Co"}, {"member": "Nb on a site of Co"}, {"member": "Mo on a site of Co"}, {"member": "Ru on a site of Co"}, {"member": "Rh on a site of Co"}, {"member": "Pd on a site of Co"}, {"member": "Ag on a site of Co"}, {"member": "Cd on a site of Co"}, {"member": "In on a site of Co"}, {"member": "Sn on a site of Co"}, {"member": "Sb on a site of Co"}, {"member": "Te on a site of Co"}, {"member": "La on a site of Co"}, {"member": "Hf on a site of Co"}, {"member": "Ta on a site of Co"}, {"member": "W on a site of Co"}, {"member": "Re on a site of Co"}, {"member": "Os on a site of Co"}, {"member": "Ir on a site of Co"}, {"member": "Pt on a site of Co"}, {"member": "Au on a site of Co"}, {"member": "Pb on a site of Co"}, {"member": "Bi on a site of Co"}]}]}